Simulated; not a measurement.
{"material": "amorphous SiO₂/largely crystalline HfO₂ with an oxide layer of 50% Ba and 50% Tl, at 10.9×10¹⁴ cations/cm²", "family": "thinner and thicker dipole layers between amorphous silica and largely crystalline hafnia", "design": {"dopant": "Tl", "codopant": "Ba", "share": 50, "cations": 12}, "added_cations_1e14_per_cm2": {"Ba": 5.44, "Tl": 5.44}, "method": "Learned potentials made this structure. NEP89 quenched the two films, and PET-MAD relaxed them, and then, with every mass set to 25 u, melted the middle of the stack at 5000 K, held it at 3200 K for 4.5 ps, cooled it to 1400 K in 9 ps and then to 100 K, and relaxed it. r²SCAN at 500 eV (PAW, Γ point, dipole correction) then relaxed it for up to 12 steps, towards 0.12 eV/Å. Atoms tagged 0 stayed where the potentials put them, and those tagged 2 moved as one body. The undoped stacks' and crystalline oxides' values were calculated beforehand in the DFT code, with the same PAW files. A threshold shift is the vacuum step of a blank, which is the same stack with a layer of HfO₂, less this stack's. The blank's layer has as many cations as this one. What HSE06 adds to the blank is taken from a blank with eight. No cell was tested for whether bonds still join the silica to the hafnia.", "check_against_measurements": "At this dose the method failed its check. With La, Al and Y, mean shifts from the blank were 0.37 V off, where predicting no shift gives 0.29, though the three came out in the measured order. From the stack with no layer, which wasn't the check's zero, they were 0.20 V off. The measured values were interpolated or scaled from other doses, and the other elements and quantities are unchecked at this one. No measured shift was compared for Ba. No measured shift was compared for Tl.", "limits": "There is no silicon channel, gate metal or fixed charge, and the layer was put at the interface by hand. The potentials have no explicit long-range electrostatics. PET-MAD's energies favour large dipoles more than r²SCAN's do, so it probably exaggerates differences between layers. The slab's free faces can set its gap. The melt's height is fixed by an assumed volume for each oxide, which the added thickness mostly repeats.", "note": "This is one small glass. Its step scatters from glass to glass by 0.6 to 1.2 V, depending on the layer, so only the mean of many is a prediction. A state's shares are as the DFT code divides it among the atoms, and another division would give other shares.", "zero_of_the_shifts": "The blank only adds HfO₂ to HfO₂, which should shift nothing, yet its vacuum step lies 0.41 ± 0.05 V from that of the stack with no layer, for an unknown cause. So the zero of these shifts is unsure by about that much, and those from the blank were mostly more negative than the measured ones.", "threshold_shift_of_all_cells_V": {"mean": -1.543, "standard_error": 0.081, "cells": 124, "mean_from_the_stack_with_no_layer": -1.138}, "r2SCAN": {"vacuum_step_hafnia_less_silica_eV": -0.829, "slab_gap_eV": 2.489, "highest_filled_state_shares": {"Si": 0.01, "O": 0.64, "Hf": 0.0, "Tl": 0.29, "Ba": 0.06}, "lowest_empty_state_shares": {"Si": 0.02, "O": 0.29, "Hf": 0.0, "Tl": 0.6, "Ba": 0.09}, "threshold_shift_V": -1.421, "largest_force_left_eV_per_angstrom": 0.437, "dopants": {"Ba": {"effective_coordination_number": 5.35, "oxygen_bond_angstrom": 2.696, "share_of_its_oxygens_on_Si": 0.62, "share_of_its_oxygens_on_Hf": 0.54}, "Tl": {"effective_coordination_number": 3.33, "oxygen_bond_angstrom": 2.575, "share_of_its_oxygens_on_Si": 0.9, "share_of_its_oxygens_on_Hf": 0.25}}, "Si_O_Si_bridges": 39, "oxygens_on_one_Si": 18, "O_O_bonds": 0}, "structure_from_the_learned_potentials": {"cell_angstrom": [10.5, 10.5, 31.0], "elements": "Si O O O O Si Si O O O Si O Si O O Si Si O Si Si O O O O O O O Si O O Si O O O O O O O Si O Si Si O O Si O Si O O O O Si O O O O Si O O O Si O O Si O O Si O O Si Si Si O Hf Hf O O O O O O O O Hf O Hf O O O O O Hf O Hf O Hf O O O O O Hf Hf O O Hf Hf O O O O O Hf Hf O O O O Hf Hf O O O O Hf Hf O O O O Hf Hf O O Hf Hf O Hf Hf O O O Hf O O O Tl Ba O Tl O O Tl Ba Tl O O Ba Ba Tl O O Ba Ba Tl", "tags": "000001011011011100101010101100101100001101100101011011011110000110100100221222121111112221212121122121112212111222111122122112111222222112212211111111111111111111111", "positions_angstrom": [[2.89, 8.423, 5.886], [7.888, 6.806, 6.234], [8.286, 2.009, 7.212], [9.665, 8.575, 5.738], [4.387, 8.602, 5.31], [9.887, 1.417, 16.742], [6.776, 9.222, 8.767], [3.649, 2.814, 10.303], [3.502, 4.872, 13.019], [8.072, 8.752, 7.903], [3.856, 10.284, 12.082], [0.869, 4.734, 13.318], [1.938, 3.24, 6.953], [7.292, 0.17, 9.3], [6.455, 9.948, 19.711], [7.913, 4.544, 9.304], [1.843, 8.073, 8.427], [3.144, 2.26, 6.473], [5.195, 9.791, 18.616], [1.388, 6.0, 6.428], [6.174, 2.019, 10.65], [4.971, 0.527, 5.72], [2.377, 9.619, 12.114], [1.742, 9.541, 5.528], [7.222, 5.292, 10.499], [8.966, 5.626, 8.422], [3.955, 5.561, 17.62], [2.375, 5.739, 17.334], [0.643, 9.047, 7.886], [0.4, 2.81, 6.648], [9.953, 2.154, 10.047], [2.182, 4.626, 6.19], [1.959, 8.146, 10.013], [9.608, 10.384, 16.28], [7.006, 9.18, 5.475], [5.868, 2.868, 6.165], [1.496, 6.551, 7.959], [10.315, 5.756, 6.13], [1.495, 8.37, 11.577], [6.404, 8.402, 10.128], [8.16, 8.385, 6.309], [7.362, 0.913, 10.714], [8.905, 1.383, 11.062], [10.125, 0.452, 6.258], [8.85, 5.644, 6.799], [0.897, 2.465, 10.739], [0.329, 9.528, 6.348], [10.474, 8.698, 11.903], [4.987, 1.571, 8.224], [9.099, 3.47, 9.68], [1.938, 6.979, 12.363], [9.874, 1.693, 7.23], [4.21, 0.303, 10.528], [7.087, 10.33, 11.892], [2.157, 7.042, 5.45], [4.879, 8.988, 12.266], [6.407, 8.802, 11.764], [1.991, 4.81, 10.85], [6.925, 2.056, 20.912], [5.635, 9.435, 7.64], [4.702, 1.822, 6.632], [6.578, 3.609, 8.526], [3.113, 8.473, 7.503], [2.097, 5.33, 12.421], [3.932, 0.902, 13.211], [1.97, 3.516, 8.538], [2.134, 3.383, 10.123], [10.328, 1.296, 8.714], [8.047, 4.34, 6.334], [4.75, 1.686, 9.856], [7.188, 3.207, 7.056], [5.518, 9.542, 6.027], [3.548, 2.118, 23.862], [0.047, 0.648, 25.255], [3.669, 9.37, 21.453], [7.043, 2.118, 23.867], [5.293, 4.605, 25.632], [5.298, 7.047, 25.683], [0.371, 1.397, 20.129], [5.299, 9.855, 25.628], [4.842, 0.638, 21.716], [5.685, 6.058, 22.126], [10.392, 3.815, 19.834], [3.409, 2.096, 21.502], [3.624, 7.304, 20.618], [10.323, 4.957, 21.523], [0.044, 4.646, 23.675], [0.042, 7.369, 23.87], [0.053, 9.897, 23.671], [8.827, 0.4, 21.062], [1.8, 9.852, 25.626], [5.592, 6.43, 18.544], [3.545, 4.647, 23.676], [1.473, 7.354, 20.195], [0.046, 2.121, 23.869], [6.852, 4.194, 21.367], [1.744, 8.58, 21.988], [3.546, 7.367, 23.872], [8.794, 4.606, 25.63], [8.349, 5.694, 21.73], [7.05, 7.365, 23.864], [1.361, 2.709, 18.897], [7.21, 7.314, 21.531], [10.212, 6.475, 20.167], [1.8, 1.794, 25.678], [3.548, 0.648, 25.253], [3.902, 5.471, 21.575], [8.792, 7.05, 25.69], [5.292, 8.324, 17.912], [7.721, 3.948, 19.564], [8.919, 3.309, 21.998], [3.552, 9.892, 23.671], [7.046, 5.899, 25.259], [8.794, 3.236, 24.157], [4.727, 3.104, 15.539], [8.608, 8.609, 22.05], [3.788, 9.81, 19.486], [2.249, 0.459, 21.602], [7.045, 0.65, 25.258], [8.795, 8.485, 24.155], [4.969, 3.45, 22.05], [1.793, 4.602, 25.631], [8.8, 9.858, 25.623], [5.578, 8.719, 22.026], [8.903, 2.27, 20.142], [1.795, 8.483, 24.154], [0.486, 9.136, 19.795], [1.908, 3.257, 22.077], [5.157, 4.926, 19.987], [5.294, 1.799, 25.685], [5.295, 3.238, 24.157], [5.299, 8.484, 24.156], [1.79, 7.044, 25.684], [7.046, 9.895, 23.674], [0.041, 5.898, 25.26], [6.804, 0.139, 21.594], [3.206, 2.537, 19.559], [1.796, 3.236, 24.155], [3.543, 5.897, 25.262], [1.773, 6.992, 18.206], [8.794, 1.798, 25.684], [7.047, 4.643, 23.676], [0.333, 10.27, 21.408], [7.226, 7.142, 19.569], [6.664, 5.61, 17.178], [2.292, 5.986, 15.732], [5.846, 1.198, 14.863], [4.963, 5.572, 15.038], [7.292, 7.886, 12.7], [9.013, 3.63, 13.666], [8.95, 1.742, 18.092], [1.534, 4.392, 17.739], [2.289, 9.584, 17.289], [2.483, 2.751, 14.568], [4.863, 5.764, 10.458], [9.737, 2.495, 15.544], [0.978, 1.574, 17.284], [9.117, 5.33, 18.055], [5.491, 2.945, 18.057], [0.417, 6.678, 14.703], [5.238, 0.456, 17.532], [1.776, 5.736, 21.459], [8.703, 9.331, 18.558], [9.077, 9.775, 13.713], [9.104, 6.444, 11.664]]}, "structure_after_r2SCAN": {"cell_angstrom": [10.5, 10.5, 31.0], "elements": "Si O O O O Si Si O O O Si O Si O O Si Si O Si Si O O O O O O O Si O O Si O O O O O O O Si O Si Si O O Si O Si O O O O Si O O O O Si O O O Si O O Si O O Si O O Si Si Si O Hf Hf O O O O O O O O Hf O Hf O O O O O Hf O Hf O Hf O O O O O Hf Hf O O Hf Hf O O O O O Hf Hf O O O O Hf Hf O O O O Hf Hf O O O O Hf Hf O O Hf Hf O Hf Hf O O O Hf O O O Tl Ba O Tl O O Tl Ba Tl O O Ba Ba Tl O O Ba Ba Tl", "tags": "000001011011011100101010101100101100001101100101011011011110000110100100221222121111112221212121122121112212111222111122122112111222222112212211111111111111111111111", "positions_angstrom": [[2.89, 8.423, 5.886], [7.888, 6.806, 6.234], [8.286, 2.009, 7.212], [9.665, 8.575, 5.738], [4.387, 8.602, 5.31], [10.98, 1.31, 16.167], [6.776, 9.222, 8.767], [3.631, 2.7, 10.321], [4.051, 5.122, 12.467], [8.072, 8.752, 7.903], [4.062, 10.219, 12.06], [1.485, 4.774, 13.364], [1.938, 3.24, 6.953], [7.297, 0.172, 9.275], [7.509, 10.147, 19.011], [7.924, 4.539, 9.315], [1.843, 8.073, 8.427], [3.144, 2.26, 6.473], [6.247, 9.994, 17.925], [1.388, 6.0, 6.428], [6.203, 1.968, 10.674], [4.971, 0.527, 5.72], [2.527, 9.674, 12.141], [1.742, 9.541, 5.528], [7.261, 5.262, 10.536], [8.966, 5.626, 8.422], [4.917, 5.749, 17.025], [3.35, 5.871, 16.676], [0.643, 9.047, 7.886], [0.4, 2.81, 6.648], [9.966, 2.164, 10.04], [2.182, 4.626, 6.19], [2.099, 8.228, 9.972], [10.742, 10.228, 15.897], [7.006, 9.18, 5.475], [5.868, 2.868, 6.165], [1.496, 6.551, 7.959], [10.315, 5.756, 6.13], [1.67, 8.438, 11.528], [6.451, 8.336, 10.079], [8.16, 8.385, 6.309], [7.398, 0.862, 10.713], [8.936, 1.37, 11.051], [10.125, 0.452, 6.258], [8.85, 5.644, 6.799], [0.899, 2.494, 10.742], [0.329, 9.528, 6.348], [10.643, 8.733, 11.812], [4.987, 1.571, 8.224], [9.115, 3.465, 9.649], [2.163, 7.051, 12.255], [9.874, 1.693, 7.23], [4.332, 0.197, 10.48], [7.228, 10.184, 11.814], [2.157, 7.042, 5.45], [4.997, 8.864, 12.227], [6.526, 8.68, 11.718], [2.065, 4.83, 10.771], [8.03, 2.166, 20.336], [5.635, 9.435, 7.64], [4.702, 1.822, 6.632], [6.578, 3.609, 8.526], [3.113, 8.473, 7.503], [2.491, 5.427, 12.263], [4.322, 0.841, 13.143], [1.97, 3.516, 8.538], [2.162, 3.374, 10.114], [10.328, 1.296, 8.714], [8.047, 4.34, 6.334], [4.785, 1.631, 9.86], [7.188, 3.207, 7.056], [5.518, 9.542, 6.027], [4.635, 2.231, 23.198], [1.134, 0.76, 24.591], [4.756, 9.49, 20.778], [8.13, 2.23, 23.203], [6.379, 4.718, 24.968], [6.385, 7.159, 25.019], [1.465, 1.552, 19.509], [6.386, 9.967, 24.964], [5.922, 0.759, 21.043], [6.716, 6.173, 21.546], [11.459, 3.97, 19.136], [4.475, 2.214, 20.834], [4.705, 7.414, 19.904], [11.415, 5.047, 20.879], [1.131, 4.758, 23.011], [1.129, 7.482, 23.206], [1.139, 10.01, 23.007], [9.914, 0.471, 20.364], [2.887, 9.965, 24.962], [6.547, 6.646, 17.904], [4.632, 4.759, 23.013], [2.536, 7.47, 19.589], [1.132, 2.233, 23.205], [7.899, 4.268, 20.67], [2.839, 8.693, 21.346], [4.632, 7.48, 23.208], [9.88, 4.718, 24.967], [9.383, 5.74, 21.015], [8.137, 7.478, 23.2], [2.402, 2.839, 18.23], [8.26, 7.379, 20.925], [11.251, 6.641, 19.623], [2.886, 1.906, 25.015], [4.635, 0.76, 24.59], [4.977, 5.584, 20.934], [9.878, 7.162, 25.026], [6.363, 8.54, 17.193], [8.764, 3.98, 18.872], [10.056, 3.396, 21.328], [4.638, 10.004, 23.008], [8.133, 6.012, 24.595], [9.881, 3.348, 23.493], [5.592, 3.375, 14.954], [9.662, 8.685, 21.38], [4.858, 9.961, 18.821], [3.34, 0.574, 20.949], [8.131, 0.762, 24.594], [9.882, 8.598, 23.491], [6.022, 3.566, 21.371], [2.88, 4.714, 24.967], [9.886, 9.971, 24.959], [6.656, 8.833, 21.349], [9.983, 2.366, 19.488], [2.882, 8.596, 23.491], [1.613, 9.279, 19.17], [2.973, 3.368, 21.417], [6.266, 5.08, 19.344], [6.38, 1.911, 25.021], [6.381, 3.35, 23.493], [6.385, 8.596, 23.492], [2.876, 7.157, 25.021], [8.133, 10.008, 23.01], [1.128, 6.01, 24.596], [7.878, 0.244, 20.929], [4.234, 2.717, 18.907], [2.883, 3.348, 23.491], [4.629, 6.01, 24.598], [2.65, 7.016, 17.609], [9.88, 1.911, 25.02], [8.134, 4.756, 23.012], [1.432, 10.404, 20.768], [8.212, 7.264, 18.952], [7.624, 5.782, 16.578], [3.262, 6.33, 15.124], [6.51, 1.398, 14.373], [5.826, 5.856, 14.31], [7.357, 7.667, 12.594], [9.694, 3.864, 13.697], [10.067, 1.83, 17.435], [2.588, 4.427, 16.911], [3.349, 9.605, 16.597], [3.215, 2.94, 14.313], [4.905, 5.777, 10.022], [10.739, 2.053, 14.742], [2.053, 1.623, 16.636], [10.06, 5.588, 17.566], [6.476, 3.205, 17.384], [1.15, 6.978, 14.598], [6.218, 0.682, 16.862], [2.858, 5.845, 20.819], [9.784, 9.29, 18.095], [9.609, 10.237, 13.497], [9.286, 6.496, 11.544]]}, "run_times": ["melt and quench of 2 cells with the learned potential PET-MAD, 64 runs (165 atoms): 3,746 to 5,618 s each on 4 vCPUs (AMD EPYC).", "r²SCAN relaxation, 124 runs (165 atoms): 135 to 843 s each on 16 vCPUs (AMD EPYC, Intel Xeon).", "HSE06 single point, 4 runs (165 atoms): 507 to 550 s each on 16 vCPUs (AMD EPYC)."]}